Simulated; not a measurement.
{"formula": "Gd2(CN2)NBr", "space_group": "Cmmm", "property": "effective masses", "method": {"name": "r²SCAN without spin–orbit coupling or phonons, as the bare bands' conductivity masses, averaged over each edge's carriers at 300 K", "program": "The DFT code and BoltzTraP2 26.3.1", "known_error": "We have no test on magnets, whose masses depend strongly on the functional."}, "notes": ["A carrier's mass is the harmonic mean over directions.", "The distance to the next band is the least at one k-point, among the states within 0.1 eV of the edge.", "Spin–orbit coupling on its heavy atoms can change the masses markedly.", "The moments are held in their order, which a real crystal may have lost at 300 K. Another order, even of nearly the same energy, can halve or double a heavy mass.", "The remaining notes are on the crystal's structure and ground state.", "The gap in r²SCAN is typically 20 to 30% too narrow, by our tests.", "r²SCAN can choose the wrong magnetic order, or give one to a crystal that really has none."], "caution": "The crystal's structure or ground state is in some doubt; see the notes after the results.", "values": {"electron_mass_mₑ": 0.91, "electron_masses_by_direction_mₑ": {"along b": 0.79, "along c": 0.84, "along a": 1.2}, "electron_density_of_states_mass_mₑ": 0.87, "effective_density_of_conduction_states_at_300_K_per_cm3": 2e+19, "distance_to_the_next_conduction_band_of_its_spin_eV": 0.41, "hole_mass_mₑ": 1.5, "hole_masses_by_direction_mₑ": {"along c": 0.67, "along b": 3.3, "along a": 4.5}, "hole_density_of_states_mass_mₑ": 1.9, "effective_density_of_valence_states_at_300_K_per_cm3": 6.4e+19, "distance_to_the_next_valence_band_of_its_spin_eV": 0.41}, "structure": {"cell": {"a": 9.314, "b": 13.211, "c": 3.777}, "sites": [["Gd", "4g", 0.2187, 0, 0], ["Gd", "4j", 0, 0.3668, 0.5], ["C", "4e", 0.25, 0.25, 0], ["N", "4h", 0.3463, 0, 0.5], ["N", "8p", 0.1705, 0.324, 0], ["Br", "4j", 0, 0.1267, 0.5]], "relaxed_in": "r²SCAN", "starting_structure": "a calculated one, made by putting other elements into a structure from the Materials Project or the Crystallography Open Database and relaxing it with the learned potential PET-OMat"}, "ground_state": {"method": "r²SCAN", "program": "dft", "energy_above_hull_meV_per_atom": 0, "magnetic_order": "antiferromagnetic", "kind_of_order_is_decided_in_this_method": false}, "notes_on_the_results": {"notes": ["The magnetic cell is twice as large as the crystal's primitive cell. That folds the bands, so the next band can be the same one, brought from another wavevector.", "The remaining notes are on the crystal's structure and ground state.", "The magnetic order is undecided, since the lowest states are too close to rank with confidence."]}, "run_times": {"this_property": ["r²SCAN single point with band energies, 5 runs (28 atoms, 96 k-points, spin-polarised): from 76 s (bands at 30 k-points) to 5.3 min (bands at 320 k-points) on 16 vCPUs (Intel Xeon), summing to 19 min.", "BoltzTraP2, band interpolation and Boltzmann transport (28 atoms, 6 bands, 386 irreducible k-points): 4 s on 4 vCPUs (Intel Xeon).", "Together these used 5.1 vCPU-hours."]}}